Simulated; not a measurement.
{"formula": "Ag3AsS3", "space_group": "R3c", "property": "pair of antisites", "of": {"defect": "Ag and As on each other's sites", "charge": 0}, "method": {"name": "r²SCAN supercell, relaxed in a fixed cell", "program": "dft", "known_error": "It wasn't checked against measurement; in our tests larger cells changed it by up to 0.52 eV, and may change it by more where the two atoms aren't neighbours or leave their sites."}, "notes": ["Two nearby atoms of unlike elements, from among Ag and As, were exchanged in a supercell of 70 atoms that repeats every 10.7 Å, and all atoms were relaxed in the fixed cell.", "Only the neutral defect was calculated, though in a crystal with a gap a charged one may cost less.", "The remaining notes are on the crystal's structure and ground state.", "r²SCAN puts Cu's and Ag's filled d levels too high, so such a compound's gap is typically 0.6 to 1.1 eV too narrow, and can close."], "structure": {"cell": {"a": 10.733, "c": 9.138}, "sites": [["Ag", "18b", 0.0374, 0.4135, 0], ["As", "6a", 0, 0, 0.1167], ["S", "18b", 0.2155, 0.0996, 0.9971]], "relaxed_in": "r²SCAN", "starting_structure": "a measured one from the Crystallography Open Database"}, "values": {"energy_to_exchange_two_nearby_atoms_eV": 1.46}, "ground_state": {"method": "r²SCAN", "program": "dft", "energy_above_hull_meV_per_atom": 0, "magnetic_order": "none"}, "notes_on_the_results": {"notes": ["The cheapest pair is Ag–As (3.57 Å), whose exchange takes 1.46 eV.", "The mean distance to the atoms that were nearest to each site goes from 2.44 to 2.78 Å with As on Ag's site (2 S, which end at 2.36 to 3.20 Å) and from 2.28 to 2.48 Å with Ag on As's site (3 S). Those atoms are each site's nearest before the swap, and needn't be so afterwards. The distances that shorten by 0.4 Å or more, to under 3.6 Å, are 2 Ag–S from 3.52 to 2.45 Å, 2 Ag–Ag from 3.53 to 2.90 Å, 1 As–S from 3.54 to 2.23 Å, 1 Ag–Ag from 3.86 to 2.90 Å, 1 Ag–S from 3.51 to 2.54 Å, 4 Ag–Ag from 3.49 to 3.00 Å and 22 more, which may include new bonds. In all, 5 Ag and 2 S move by 0.6 to 2.0 Å.", "The crystal's gap in r²SCAN is 1.34 eV, and the swap leaves no level deep in it, and no free electrons or holes. Its empty levels lie down to about 0.2 eV under the conduction band.", "The swap is set against the supercell relaxed without it, which lies 0.02 eV above the undistorted crystal. A learned potential (PET-OMat) gave DFT its first guesses. It also pushed the atoms around this pair to look for other minima, and the lowest that it reached in that way led DFT to the same energy as another starting structure. Also relaxed: Ag–As (3.65 Å) from its first guess, at the same energy; Ag–As (3.65 Å) from a pushed guess, 0.10 eV higher; Ag–As (3.94 Å), 0.24 eV higher."]}, "run_times": {"this_property": ["The learned potential PET-OMat, relaxations of a supercell with an antisite pair (70 atoms, 3 defect positions): 1.8 min on 16 vCPUs (AMD EPYC).", "r²SCAN relaxation in a fixed cell, 7 runs (70 atoms, 4 k-points): from 60 s (8 steps) to 98 s (11 steps) on 16 vCPUs, summing to 9.6 min.", "r²SCAN single point, 16 runs (70 atoms): from 34 s (4 k-points, spin-polarised) to 1.7 min (16 k-points) on 16 vCPUs (Intel Xeon), summing to 15 min.", "r²SCAN single point, 2 runs (14 atoms): 14 s (20 k-points) and 27 s (80 k-points) on 4 vCPUs (Intel Xeon).", "Together these used 7.1 vCPU-hours.", "Its runs, timed or not, include those on the perfect crystal."]}}